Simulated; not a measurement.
{"formula": "Gd5In3", "space_group": "I4/mcm", "property": "altermagnetism and spin splitting", "method": {"name": "r²SCAN", "program": "dft", "known_error": "Its classing of a given order agreed with a second analysis for all 137 antiferromagnets in our tests, so it is as sure as the calculated order and structure."}, "notes": ["The remaining notes are on the crystal's structure and ground state.", "r²SCAN can choose the wrong magnetic order in a metal."], "caution": "The crystal's structure or ground state is in some doubt; see the notes after the results.", "values": {"is_altermagnet": false, "largest_spin_moment_within_a_sphere_μB": 7.41, "best_other_order_less_best_altermagnet_meV_per_magnetic_atom": -45}, "structure": {"cell": {"a": 12.37, "c": 6.105}, "sites": [["Gd", "4b", 0, 0.5, 0.25], ["Gd", "16k", 0.0822, 0.219, 0], ["In", "4a", 0, 0, 0.25], ["In", "8h", 0.1617, 0.6617, 0]], "relaxed_in": "r²SCAN", "starting_structure": "a calculated one from the Open Quantum Materials Database"}, "ground_state": {"method": "r²SCAN", "program": "dft", "energy_above_hull_meV_per_atom": 9, "magnetic_order": "antiferromagnetic"}, "notes_on_the_results": {"notes": ["In the calculated order, spins are parallel out to 3.67 Å, and opposed in half of the Gd2–Gd2 pairs at 3.88 Å and in none of the Gd1–Gd2 pairs at 3.93 Å. An element's sites are numbered as they come in the structure. The real crystal's pattern can be another.", "It isn't an altermagnet, since a translation takes one spin's atoms to the other's, which makes the two spins' bands the same at every k-point. Of the orders that were searched, the best altermagnet lies 45 meV per Gd higher. That compares the best order of each sort on the structure and k-points of the search's rougher runs, and so leaves out what each gains by relaxing.", "The remaining notes are on the crystal's structure and ground state.", "In its magnetic order, a distortion strains the crystal by up to 0.2% and shifts atoms by up to 0.01 Å, which is averaged out in the structure that is given."]}}